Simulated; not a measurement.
{"formula": "KLaTe2", "space_group": "R-3m", "property": "self-trapping of a carrier as a small polaron", "of": {"carrier": "electron"}, "method": {"name": "r²SCAN+rVV10 supercell at one k-point, searched from several distortions in PBEsol, with the carrier's self-interaction avoided by taking its energy from an orbital of the distorted, neutral cell and its forces from a run with a twentieth of it", "program": "VASP 6.6.1, with our DFT code for the permittivities", "known_error": "In 34 cases in oxides and halides, of which only three were free holes, it agreed with measurement on whether a carrier traps itself."}, "notes": ["The values leave out spin–orbit coupling.", "The remaining notes are on the crystal's structure and ground state.", "The gap in r²SCAN+rVV10 is typically 20 to 30% too narrow, by our tests.", "With spin–orbit coupling a gap in r²SCAN+rVV10 is usually too narrow, so it needn't be nearer the real one than the gap without."], "structure": {"cell": {"a": 4.686, "c": 24.219}, "sites": [["K", "3a", 0, 0, 0], ["La", "3b", 0, 0, 0.5], ["Te", "6c", 0, 0, 0.2402]], "relaxed_in": "r²SCAN+rVV10", "starting_structure": "a measured one from the Crystallography Open Database"}, "values": {"trapping_energy_eV": 0.0}, "ground_state": {"method": "r²SCAN+rVV10", "program": "our DFT code", "energy_above_hull_meV_per_atom": 0, "magnetic_order": "none"}, "notes_on_the_results": {"notes": ["The supercell has 48 atoms, and its images lie 12.7 Å apart. In that cell, at one mean-value k-point, away from Γ, VASP relaxed one starting distortion with PBEsol, in which it never bound the electron, and then that one with r²SCAN+rVV10. In r²SCAN+rVV10, at that k-point, the undistorted cell's lowest empty orbital is 78% on La, 12% on Te and 10% on K, counting only what lies within spheres about the atoms, which would miss much of it if it is s-like.", "No self-trapped electron was found. From the likeliest starting structure it spread too far to count as localised in both functionals, even when the forces that it exerts on the atoms were artificially increased. So the trapping energy is given as 0. A large polaron, wider than the cell, isn't ruled out.", "A starting distortion around a single atom was calculated for La, and for no other element. Much of the conduction-band bottom lies on La, whose 4f levels r²SCAN+rVV10 puts too low, so the result is less certain than usual."]}, "run_times": {"this_property": ["Our DFT code, r²SCAN single point, 2 runs (4 atoms): 5 s (64 k-points) and 7 s (256 k-points) on 4 vCPUs (AMD EPYC).", "Our DFT code, r²SCAN single point with band energies, 2 runs (4 atoms, 64 k-points): 5 s (bands at 13 k-points) and 7 s (bands at 48 k-points) on 4 vCPUs (AMD EPYC).", "Our DFT code, r²SCAN DFPT Γ-point phonons, permittivity and Born charges with their ground state (4 atoms, 108 k-points, further k-points of its own for the field's response): 29 s on 4 vCPUs (AMD EPYC).", "pydefect, finite-size charge corrections: 3 s on 4 vCPUs (AMD EPYC)."]}}